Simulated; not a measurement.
{"formula": "NaUI4Cl2", "space_group": "C2", "property": "altermagnetism and spin splitting", "method": {"name": "r²SCAN+U (U = 1 eV on uranium)", "program": "dft", "known_error": "Its classing of a given order agreed with a second analysis for all 137 antiferromagnets in our tests, so it is as sure as the calculated order and structure."}, "notes": ["The values leave out spin–orbit coupling.", "The remaining notes are on the crystal's structure and ground state.", "The moments on uranium are the spins alone, without the orbital moment, which opposes the spin and is usually as large or larger. The real moments on uranium, and their order, may be quite different, or they may vanish.", "In our tests on UO₂, CeO₂ and CeF₃, the gap in r²SCAN+U was about 1 to 3 eV too narrow (against the measured gaps in Chen and Kaltsoyannis, J. Phys. Chem. C 126, 11426, 2022; Lukens et al., Chemical Science, 2023; and Itoh et al., Journal of Luminescence, 2009).", "With spin–orbit coupling a gap in r²SCAN+U is usually too narrow, so it needn't be nearer the real one than the gap without.", "r²SCAN+U can choose the wrong magnetic order, or give one to a crystal that really has none."], "values": {"is_altermagnet": false, "largest_spin_moment_within_a_sphere_μB": 1.35}, "structure": {"cell": {"a": 7.584, "b": 12.308, "c": 7.458, "beta": 112.79}, "sites": [["Na", "2a", 0, 0, 0], ["U", "2b", 0, 0.217, 0.5], ["I", "4c", 0.2353, 0.209, 0.268], ["I", "4c", 0.2495, 0.0464, 0.7497], ["Cl", "4c", 0.2162, 0.3611, 0.721]], "relaxed_in": "r²SCAN+U (U = 1 eV on uranium)", "starting_structure": "a calculated one, made by putting other elements into a structure from the Materials Project or the Crystallography Open Database and relaxing it with the learned potential PET-OMat"}, "ground_state": {"method": "r²SCAN+U", "program": "dft", "energy_above_hull_meV_per_atom": 56, "magnetic_order": "antiferromagnetic"}, "notes_on_the_results": {"notes": ["In the calculated order, spins are opposed in all of the U–U pairs at 7.23 Å and in all at 7.46 Å. The real crystal's pattern can be another.", "It isn't an altermagnet, since a translation takes one spin's atoms to the other's, which makes the two spins' bands the same at every k-point. None of the orders that were searched is one.", "The remaining notes are on the crystal's structure and ground state.", "The spins lie 7.2 Å or more apart and hardly couple, so they would be paramagnetic at all but the lowest temperatures."]}}